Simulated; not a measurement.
{"formula": "RbTl2MnI6", "space_group": "P1", "property": "magnetic ordering temperature, exchange couplings and magnons", "method": {"name": "r²SCAN linear response, with a classical Monte Carlo", "program": "The DFT code and UppASD 6.0.2"}, "notes": ["The spins are turned slightly, with all the electrons free to relax, and the energy is mapped on E = −Σ J e·e over pairs of unit vectors, so a positive J favours parallel spins.", "The response leaves out the U with which the crystal was relaxed.", "The Curie–Weiss temperature is much rougher than an ordering temperature, and can have the wrong sign where couplings compete.", "A coupling's neighbours are the number of such pairs that an atom of its first site has, on average.", "An element's sites are numbered as they come in the structure.", "The values leave out spin–orbit coupling.", "The remaining notes are on the crystal's structure and ground state.", "r²SCAN+U+rVV10 can choose the wrong magnetic order, or give one to a crystal that really has none."], "caution": "Some of these results are doubtful; see the notes after them.", "structure": {"cell": {"a": 7.529, "b": 7.694, "c": 8.147, "alpha": 72.73, "beta": 69.88, "gamma": 73.75}, "sites": [["Rb", "1a", 0, 0, 0], ["Tl", "1a", 0.2158, 0.1545, 0.3616], ["Tl", "1a", 0.5482, 0.5578, 0.9933], ["Mn", "1a", 0.1341, 0.5876, 0.6482], ["I", "1a", 0.0239, 0.495, 1.0309], ["I", "1a", 0.38, 0.815, 0.6407], ["I", "1a", 0.4547, 0.3767, 0.4486], ["I", "1a", 0.4965, 0.0034, 1.0286], ["I", "1a", 0.9112, 0.9005, 0.4794], ["I", "1a", 0.8777, 0.3774, 0.6449]], "relaxed_in": "r²SCAN+U+rVV10 (U = 1.7 eV on Mn)", "starting_structure": "a calculated one from the Alexandria database"}, "values": {"curie_temperature_K": 97, "mean_field_temperature_K": 126, "curie_weiss_temperature_K": 126, "model_keeps_the_order": true, "magnon_bandwidth_meV": 22, "spin_wave_stiffness_meV_Å2": 152, "exchange_stiffness_pJ_per_m": 0.6, "mean_spins_with_what_they_induce_μB": {"Mn": 4.08}, "chief_couplings": [{"pair": "Mn–Mn", "distance_Å": 7.53, "neighbours": 2, "J_meV": 2.74}, {"pair": "Mn–Mn", "distance_Å": 7.69, "neighbours": 2, "J_meV": 4.32}, {"pair": "Mn–Mn", "distance_Å": 8.15, "neighbours": 2, "J_meV": 3.38}, {"pair": "Mn–Mn", "distance_Å": 9.4, "neighbours": 2, "J_meV": 2.26}, {"pair": "Mn–Mn", "distance_Å": 11.63, "neighbours": 2, "J_meV": 0.69}, {"pair": "Mn–Mn", "distance_Å": 12.18, "neighbours": 2, "J_meV": 2.55}]}, "ground_state": {"method": "r²SCAN+U+rVV10", "program": "dft", "energy_above_hull_meV_per_atom": 101, "magnetic_order": "ferromagnetic"}, "notes_on_the_results": {"notes": ["An oxide or a halide without a gap is often a false metal, whose couplings can be far from the real crystal's.", "In this calculation it is a metal. The moments on Tl1 (0.16 μB) and I4 (0.13 μB) count as induced, and not as spins. Induced moments are by Hirshfeld's partitioning.", "All of one atom's couplings add up to: Mn +32.7 meV. The model fades them out between 12 and 24 Å, and each sum is of the faded ones, though the chief couplings are given whole.", "In the model this order is stable against every small turn, so no spiral, canting or other order lies lower.", "The magnons are from linear spin-wave theory without anisotropy. Their stiffness is the geometric mean of three principal values that run from 41 to 400 meV Å². The higher magnons would be broadened by the electrons' spin flips.", "The response is on a k-mesh of 252 points, with a smearing of 0.1 eV. The DFT code warned that this smearing is too wide for a gap on that mesh, so the couplings may be far from those at 0 K.", "A metal's distant couplings converge slowly. In our test on 142 metals of up to 16 atoms, by the force theorem, a k-mesh 1.5 times as fine, with the couplings faded out by 36 Å, changed the mean-field temperature by a median 1%. It changed those stiffnesses and magnon speeds that we would give as values by a median 3%, and one in ten by over 14%, and it reversed the order's stability against small turns in 9 of the metals.", "The remaining notes are on the crystal's structure and ground state.", "The crystal's relaxation moved far from the starting structure.", "The crystal comes out as a metal with its U, which suits insulators: a U favours moments, and an order of charges or orbitals that would open a gap can be missed.", "Spin–orbit coupling takes the ground state's density of states at the Fermi level from 0.17 to 0.24 per eV per atom."]}, "run_times": {"this_property": ["r²SCAN single point (10 atoms, 36 k-points, spin-polarised, light settings): 37 s on 4 vCPUs (AMD EPYC).", "r²SCAN single point with exchange couplings (10 atoms, 252 k-points, spin-polarised): 11 min on 16 vCPUs (Intel Xeon).", "UppASD, classical Heisenberg Monte Carlo temperature scan with the model's ground state and spin waves (1 spin and 71 couplings per cell, supercells of some thousands of spins): 2.4 min on 2 vCPUs (AMD EPYC).", "Together these used 3.0 vCPU-hours."]}}